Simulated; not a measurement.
{"formula": "ScRh2Ge", "space_group": "P4/mmm", "property": "orbital make-up of the electronic states", "method": {"name": "r²SCAN, with Löwdin's projections of the states", "program": "our DFT code", "known_error": "In our tests on 61 crystals, our DFT code and VASP agreed within 0.05 eV on a centre and 1 point on a share nine times in ten, but another choice of orbitals often changes a share by 10 to 60% of itself, and typically moves a centre by 0.1 eV, or by 0.3 for an early metal's d and 0.7 for a metal's p."}, "notes": ["Our DFT code projects the states on free atoms' orbitals, made orthogonal by Löwdin's method, and our own script averages over energy, so counts and shares are approximate.", "A shell's centre is the mean energy of the middle 80% of its filled states, over all its element's atoms, and its marks are the means around their 10% and 90% points. Its count includes its share of the bonds, so a formally empty shell has one too.", "Energies are from the Fermi level, and states are counted down to −12 eV, or −17 for Sc 3d, Ge 4s and Ge 4p. A shell may have gaps between its marks, so its centre is a mean and needn't be a level. Weight in a distant band can pull a mark far out, and the centre too.", "Densities of states are of both spins, and are converged to about 5%, except beside narrow peaks and in dips. Those at the Fermi level are averaged over about 0.1 eV, so beside a steep edge they take in its tail.", "The rest of the states lies in shells that aren't named, such as most elements' outer s, or in no orbital, as between the atoms. Most metals' empty p shells aren't projected on, so their neighbours' counts and shares take in part of that weight.", "The d shell of Sc is wide enough to take in part of the neighbours' states, so its weight in the filled states and at the Fermi level can be too high."], "caution": "The crystal's structure or ground state is in some doubt; see the notes after the results.", "values": {"filled_shells": {"Sc 3d": {"electrons_per_atom": 1.8, "centre_eV": -3.43, "lower_mark_eV": -6.2, "upper_mark_eV": -1.2}, "Rh 4d": {"electrons_per_atom": 8.4, "centre_eV": -3.19, "lower_mark_eV": -5.0, "upper_mark_eV": -1.6}, "Ge 4s": {"electrons_per_atom": 1.4, "centre_eV": -9.77, "lower_mark_eV": -10.9, "upper_mark_eV": -3.7}, "Ge 4p": {"electrons_per_atom": 2.8, "centre_eV": -4.44, "lower_mark_eV": -6.1, "upper_mark_eV": -1.6}}, "states_at_the_fermi_level_per_eV_per_atom": 0.35, "mean_states_per_eV_per_atom_in_ranges_from_the_fermi_level": {"−1.5 to 0 eV": 0.33, "−0.3 to 0 eV": 0.33, "0 to 0.3 eV": 0.47, "0 to 1.5 eV": 0.6}, "shares_at_the_fermi_level_percent": {"Rh 4d": 44, "Sc 3d": 17, "Ge 4p": 13, "Ge 4s": 7, "the rest": 19}, "states_at_the_fermi_level_per_eV_per_atom_of_its_element": {"Sc 3d": 0.23, "Rh 4d": 0.3, "Ge 4s": 0.1, "Ge 4p": 0.18}}, "structure": {"cell": {"a": 4.144, "c": 3.487}, "sites": [["Sc", "1a", 0, 0, 0], ["Rh", "2e", 0, 0.5, 0.5], ["Ge", "1c", 0.5, 0.5, 0]], "relaxed_in": "r²SCAN", "starting_structure": "a calculated one from the Alexandria database"}, "ground_state": {"method": "r²SCAN", "program": "our DFT code", "energy_above_hull_meV_per_atom": 53, "magnetic_order": "none"}, "notes_on_the_results": {"notes": ["Within 1.5 eV of the Fermi level the density of states, per eV and atom and averaged over about 0.1 eV, is highest (0.97) at the lower end of that range. Within 1.5 eV of the Fermi level it is lowest (0.18) at −0.85 eV.", "The remaining notes are on the crystal's structure and ground state.", "Another structure of this formula, one from Alexandria in space group I4/mmm, lies 35 meV per atom below the crystal."]}, "run_times": {"this_property": ["Our DFT code, r²SCAN single point with density of states (4 atoms, 810 k-points, 4,864-point k-mesh for the density of states): 14 s on 4 vCPUs (AMD EPYC)."]}}